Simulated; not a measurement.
{"formula": "C16H19NO2S", "space_group": "P-1", "property": "orbital make-up of the electronic states", "method": {"name": "r²SCAN+rVV10, with Löwdin's projections of the states", "program": "our DFT code", "known_error": "In our tests on 61 crystals, our DFT code and VASP agreed within 0.05 eV on a centre and 1 point on a share nine times in ten, but another choice of orbitals often changes a share by 10 to 60% of itself, and typically moves a centre by 0.1 eV, or by 0.3 for an early metal's d and 0.7 for a metal's p."}, "notes": ["Our DFT code projects the states on free atoms' orbitals, made orthogonal by Löwdin's method, and our own script averages over energy, so counts and shares are approximate.", "A shell's centre is the mean energy of the middle 80% of its filled states, over all its element's atoms, and its marks are the means around their 10% and 90% points. Its count includes its share of the bonds, so a formally empty shell has one too.", "What a shell has below the lowest energy that is counted, as in the 2s bands of N, O and F, is left out, so its count can be short.", "Energies are from the valence-band top, and states are counted down to −12 eV. A shell may have gaps between its marks, so its centre is a mean and needn't be a level. Weight in a distant band can pull a mark far out, and the centre too.", "The shares of the highest filled and the lowest empty state are means over any states that are degenerate with them. Those within 0.3 eV can differ, since a flatter band nearby can outweigh that state.", "The rest of the states lies in shells that aren't named, such as most elements' outer s, or in no orbital, as between the atoms.", "The remaining notes are on the crystal's structure and ground state.", "In a crystal of molecules, the gap in r²SCAN+rVV10 was typically 35 to 45% narrower than by G₀W₀ in our tests."], "structure": {"cell": {"a": 7.992, "b": 8.304, "c": 10.505, "alpha": 86.66, "beta": 89.47, "gamma": 86.52}, "sites": [["C", "2i", 0.015, 0.2798, 0.0946], ["C", "2i", 0.0772, 0.0022, 0.1684], ["C", "2i", 0.0937, 0.0212, 0.8325], ["C", "2i", 0.1304, 0.1546, 0.1303], ["C", "2i", 0.1558, 0.7448, 0.9018], ["C", "2i", 0.1848, 0.673, 0.5775], ["C", "2i", 0.2009, 0.8662, 0.2086], ["C", "2i", 0.2131, 0.8968, 0.8656], ["C", "2i", 0.233, 0.1761, 0.5336], ["C", "2i", 0.2825, 0.3746, 0.3491], ["C", "2i", 0.3681, 0.6536, 0.6088], ["C", "2i", 0.3468, 0.2728, 0.4496], ["C", "2i", 0.3958, 0.9289, 0.8612], ["C", "2i", 0.3896, 0.4562, 0.2679], ["C", "2i", 0.4374, 0.5588, 0.7129], ["C", "2i", 0.4806, 0.7362, 0.5305], ["H", "2i", 0.0564, 0.3978, 0.0641], ["H", "2i", 0.1122, 0.7303, 0.6529], ["H", "2i", 0.1357, 0.1408, 0.808], ["H", "2i", 0.1392, 0.7531, 0.2254], ["H", "2i", 0.133, 0.5564, 0.5652], ["H", "2i", 0.1671, 0.7477, 0.4893], ["H", "2i", 0.1488, 0.387, 0.3317], ["H", "2i", 0.1544, 0.2544, 0.5928], ["H", "2i", 0.1489, 0.1108, 0.4763], ["H", "2i", 0.2629, 0.1754, 0.1264], ["H", "2i", 0.2994, 0.8486, 0.1372], ["H", "2i", 0.2641, 0.8923, 0.2964], ["H", "2i", 0.3033, 0.0887, 0.5972], ["H", "2i", 0.3394, 0.5302, 0.1873], ["H", "2i", 0.3782, 0.6397, 0.9807], ["H", "2i", 0.4109, 0.0587, 0.8528], ["H", "2i", 0.4304, 0.812, 0.4505], ["H", "2i", 0.4589, 0.8748, 0.7796], ["H", "2i", 0.4626, 0.8797, 0.9464], ["O", "2i", 0.1587, 0.4259, 0.7851], ["O", "2i", 0.4206, 0.35, 0.9067], ["N", "2i", 0.2704, 0.6112, 0.9378], ["S", "2i", 0.3144, 0.4704, 0.8359]], "relaxed_in": "r²SCAN+rVV10", "starting_structure": "a measured one from the Crystallography Open Database"}, "values": {"filled_shells": {"C 2p": {"electrons_per_atom": 2.9, "centre_eV": -4.47, "lower_mark_eV": -8.5, "upper_mark_eV": -1.0}, "H 1s": {"electrons_per_atom": 0.6, "centre_eV": -5.05, "lower_mark_eV": -9.1, "upper_mark_eV": -2.8}, "O 2p": {"electrons_per_atom": 4.8, "centre_eV": -3.81, "lower_mark_eV": -7.3, "upper_mark_eV": -2.3}, "N 2p": {"electrons_per_atom": 3.8, "centre_eV": -5.16, "lower_mark_eV": -9.7, "upper_mark_eV": -1.1}, "S 3p": {"electrons_per_atom": 1.5, "centre_eV": -7.5, "lower_mark_eV": -9.9, "upper_mark_eV": -4.3}}, "shares_within_0.3_eV_of_the_valence_band_top_percent": {"C 2p": 79, "N 2p": 12, "H 1s": 6, "S 3p": 1, "O 2p": 1, "the rest": 2}, "shares_within_0.3_eV_of_the_conduction_band_bottom_percent": {"C 2p": 75, "H 1s": 6, "S 3p": 5, "N 2p": 3, "O 2p": 3, "the rest": 7}, "shares_of_the_highest_filled_state_percent": {"C 2p": 79, "N 2p": 12, "H 1s": 6, "O 2p": 1, "S 3p": 1, "the rest": 2}, "shares_of_the_lowest_empty_state_percent": {"C 2p": 75, "H 1s": 6, "S 3p": 5, "N 2p": 4, "O 2p": 2, "the rest": 7}}, "ground_state": {"method": "r²SCAN+rVV10", "program": "our DFT code", "energy_above_hull_meV_per_atom": 153, "magnetic_order": "none"}, "notes_on_the_results": {"notes": ["The remaining notes are on the crystal's structure and ground state.", "Its volume ends 8% smaller than in the measured structure from which it began. The calculation leaves out thermal and zero-point expansion."]}, "run_times": {"this_property": ["Our DFT code, r²SCAN+rVV10 single point with density of states (78 atoms, 36 k-points, 294-point k-mesh for the density of states): 2.6 min on 16 vCPUs (AMD EPYC)."]}}